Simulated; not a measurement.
{"formula": "K3MnU2Se6", "space_group": "C2/m", "property": "orbital make-up of the electronic states", "method": {"name": "r²SCAN+rVV10, with Löwdin's projections of the states", "program": "our DFT code", "known_error": "In our tests on 61 crystals, our DFT code and VASP agreed within 0.05 eV on a centre and 1 point on a share nine times in ten, but another choice of orbitals often changes a share by 10 to 60% of itself, and typically moves a centre by 0.1 eV, or by 0.3 for an early metal's d and 0.7 for a metal's p."}, "notes": ["Our DFT code projects the states on free atoms' orbitals, made orthogonal by Löwdin's method, and our own script averages over energy, so counts and shares are approximate.", "A shell's centre is the mean energy of the middle 80% of its filled states, over all its element's atoms, and its marks are the means around their 10% and 90% points. Its count includes its share of the bonds, so a formally empty shell has one too.", "Energies are from the valence-band top, and states are counted down to −12 eV, or −17 for K 3p, U 6d and Se 4p. A shell may have gaps between its marks, so its centre is a mean and needn't be a level. Weight in a distant band can pull a mark far out, and the centre too.", "In reality the 5f states of U are much changed by spin–orbit coupling and by correlation, which are left out, so their figures are only a rough guide.", "The shares of the highest filled and the lowest empty state are means over any states that are degenerate with them. Those within 0.3 eV can differ, since a flatter band nearby can outweigh that state.", "The rest of the states lies in shells that aren't named, such as most elements' outer s, or in no orbital, as between the atoms. Most metals' empty p shells aren't projected on, so their neighbours' counts and shares take in part of that weight.", "The d shell of U is wide enough to take in part of the neighbours' states, so its weight in the filled states can be too high.", "These states are calculated without spin–orbit coupling, which would split Se 4p.", "The remaining notes are on the crystal's structure and ground state.", "A partly filled 5f shell has several states in r²SCAN, and a calculation can end in one that is up to 0.1 eV per atom above the lowest, with another gap and another ranking of the magnetic orders.", "The ground state's moments on uranium are the spins alone, without the orbital moments that spin–orbit coupling brings. The real moments on uranium, and their order, may be quite different, or they may vanish.", "r²SCAN puts the filled 5f levels of uranium too high and the empty ones too low, so the real gap may be much wider than r²SCAN's.", "r²SCAN+rVV10 can choose the wrong magnetic order, or give one to a crystal that really has none."], "caution": "The crystal's structure or ground state is in some doubt; see the notes after the results.", "values": {"filled_shells": {"K 3p": {"electrons_per_atom": 6.0, "centre_eV": -14.64, "lower_mark_eV": -14.8, "upper_mark_eV": -14.4}, "Mn 3d": {"electrons_per_atom": 5.3, "centre_eV": -3.84, "lower_mark_eV": -4.5, "upper_mark_eV": -2.0}, "U 6d": {"electrons_per_atom": 2.2, "centre_eV": null, "lower_mark_eV": null, "upper_mark_eV": -2.3}, "U 5f": {"electrons_per_atom": 3.0, "centre_eV": -0.66, "lower_mark_eV": -2.5, "upper_mark_eV": -0.2}, "Se 4p": {"electrons_per_atom": 4.8, "centre_eV": -3.02, "lower_mark_eV": -4.3, "upper_mark_eV": -2.0}}, "shares_within_0.3_eV_of_the_valence_band_top_percent": {"U 5f": 88, "Se 4p": 5, "U 6d": 4, "the rest": 2}, "shares_within_0.3_eV_of_the_conduction_band_bottom_percent": {"U 5f": 74, "Se 4p": 17, "U 6d": 4, "Mn 3d": 1, "the rest": 3}, "shares_of_the_highest_filled_state_percent": {"U 5f": 82, "Se 4p": 8, "U 6d": 7, "the rest": 3}, "shares_of_the_lowest_empty_state_percent": {"U 5f": 77, "Se 4p": 13, "U 6d": 4, "Mn 3d": 1, "the rest": 5}}, "structure": {"cell": {"a": 7.293, "b": 12.423, "c": 7.926, "beta": 107.7}, "sites": [["K", "2a", 0, 0, 0], ["K", "4g", 0, 0.3338, 0], ["Mn", "2d", 0, 0.5, 0.5], ["U", "4h", 0, 0.168, 0.5], ["Se", "4i", 0.2433, 0, 0.7025], ["Se", "8j", 0.2298, 0.3373, 0.7073]], "relaxed_in": "r²SCAN+rVV10", "starting_structure": "a calculated one from the Alexandria database"}, "ground_state": {"method": "r²SCAN+rVV10", "program": "our DFT code", "energy_above_hull_meV_per_atom": 17, "magnetic_order": "antiferromagnetic"}, "notes_on_the_results": {"notes": ["Part of U 6d lies far down, among the s bands, which pull its lower mark down to −13.0 eV, and can pull its centre too, which comes out at −4.66 eV, so neither is given as a value.", "The highest energy at which K 3p holds most of the states is −14.51 eV, and the next band begins 0.75 eV above that.", "The remaining notes are on the crystal's structure and ground state.", "The ground state's band edges weren't searched for again with spin–orbit coupling, so its gap with that may be too wide."]}, "run_times": {"this_property": ["Our DFT code, r²SCAN+rVV10 single point with density of states, with its SCF unconverged (48 atoms, 3×3×3 k-mesh, 144-point k-mesh for the density of states, spin-polarised): 11 min on 16 vCPUs (Intel Xeon).", "Our DFT code, r²SCAN+rVV10 single point with density of states (48 atoms, 3×3×3 k-mesh, 144-point k-mesh for the density of states, spin-polarised): 44 min on 32 vCPUs (Intel Xeon).", "Together these used 26 vCPU-hours."]}}